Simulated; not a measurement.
{"formula": "C10H16N4O8P2", "space_group": "P-1", "property": "band gap", "method": {"name": "HSE06, without phonons or spin–orbit coupling, but for the values that name the coupling", "program": "dft", "known_error": ""}, "notes": ["Coordinates of k are in the reciprocal axes of the conventional cell."], "structure": {"cell": {"a": 8.599, "b": 8.517, "c": 10.225, "alpha": 73.33, "beta": 84.77, "gamma": 85.35}, "sites": [["C", "2i", 0, 0.3, 0.2995], ["C", "2i", 0.0915, 0.5739, 0.6639], ["C", "2i", 0.094, 0.1736, 0.5361], ["C", "2i", 0.1013, 0.1883, 0.3965], ["C", "2i", 0.1033, 0.636, 0.91], ["C", "2i", 0.1926, 0.4774, 0.7555], ["C", "2i", 0.1895, 0.0592, 0.6204], ["C", "2i", 0.2004, 0.5115, 0.8793], ["C", "2i", 0.2966, 0.9539, 0.5683], ["C", "2i", 0.3007, 0.9735, 0.427], ["H", "2i", 0.0105, 0.2509, 0.5787], ["H", "2i", 0.0411, 0.1187, 0.9097], ["H", "2i", 0.0856, 0.5521, 0.5655], ["H", "2i", 0.1071, 0.6639, 1.0069], ["H", "2i", 0.1832, 0.0489, 0.7287], ["H", "2i", 0.182, 0.7155, 0.2437], ["H", "2i", 0.2169, 0.0972, 0.2466], ["H", "2i", 0.2658, 0.3789, 0.7313], ["H", "2i", 0.2949, 0.2967, 0.0097], ["H", "2i", 0.3256, 0.4661, 0.055], ["H", "2i", 0.3776, 0.9005, 0.3746], ["H", "2i", 0.3808, 0.8319, 0.7512], ["H", "2i", 0.4266, 0.4297, 0.9154], ["H", "2i", 0.4735, 0.9145, 0.9265], ["H", "2i", 0.4633, 0.3562, 0.5733], ["H", "2i", 0.4666, 0.7618, 0.615], ["P", "2i", 0.2478, 0.986, 0.0226], ["P", "2i", 0.3778, 0.5444, 0.3184], ["O", "2i", 0.1331, 0.87, 0.1146], ["O", "2i", 0.1576, 0.125, 0.9155], ["O", "2i", 0.205, 0.6229, 0.3265], ["O", "2i", 0.3459, 0.0704, 0.0954], ["O", "2i", 0.3593, 0.8892, 0.9373], ["O", "2i", 0.3902, 0.3911, 0.4363], ["O", "2i", 0.4156, 0.5214, 0.1772], ["O", "2i", 0.4884, 0.6765, 0.3348], ["N", "2i", 0.0033, 0.7281, 0.8229], ["N", "2i", 0.2054, 0.0867, 0.3499], ["N", "2i", 0.315, 0.4203, 0.9718], ["N", "2i", 0.3899, 0.8408, 0.6502]], "relaxed_in": "r²SCAN+rVV10", "starting_structure": "a measured one from the Crystallography Open Database"}, "values": {"band_gap_eV": 2.89, "gap_type": "indirect", "valence_top_at": "zone-boundary point k = (0, 0, 0.5)", "conduction_bottom_at": "zone-boundary point k = (0.5, 0, 0.5)", "least_direct_gap_eV": 2.94, "least_direct_gap_at": "zone-boundary point k = (0, 0, 0.5)", "band_gap_with_spin_orbit_eV": 2.89}, "ground_state": {"method": "r²SCAN+rVV10", "program": "dft", "energy_above_hull_meV_per_atom": 142, "band_gap_eV": 2.22, "magnetic_order": "none"}, "notes_on_the_results": {"notes": ["Spin–orbit coupling doesn't change the gap in r²SCAN on this structure, and so is taken not to change HSE06's."]}, "run_times": {"this_property": ["HSE06 single point with band energies (80 atoms, 12 k-points, bands at 7 k-points): 67 s on 32 vCPUs (Intel Xeon).", "r²SCAN single point, 2 runs (80 atoms): 13 s (18 k-points) and 46 s (72 k-points) on 16 vCPUs (Intel Xeon).", "r²SCAN single point with band energies, 2 runs (80 atoms, 18 k-points): 46 s (bands at 46 k-points) and 72 s (bands at 70 k-points) on 16 vCPUs (Intel Xeon).", "r²SCAN+SOC single point with band energies (80 atoms, 18 k-points, with a search for the band edges over many further k-points): 77 s on 16 vCPUs (Intel Xeon).", "Together these used 1.7 vCPU-hours.", "Of these, the runs added for a study of the band edges with spin–orbit coupling (methods run: r²SCAN, r²SCAN+SOC) used 68 vCPU-minutes.", "A calculation may also rest on runs that weren't added for it."]}}